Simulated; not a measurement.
{"formula": "K2GeAs2", "space_group": "Ibam", "property": "Seebeck coefficient against doping and temperature", "of": {"carriers": "electrons"}, "method": {"name": "Boltzmann equation at a constant relaxation time, on r²SCAN's bands with spin–orbit coupling and without rVV10", "program": "The DFT code and BoltzTraP2 26.3.1", "known_error": "In our only tests with gaps over 1 eV in r²SCAN, on three oxides and TiCoSb, whose gaps reach 2.2 eV, it fell short of all 14 measured coefficients, typically by a third."}, "notes": ["BoltzTraP2 interpolated the bands from 333 k-points that symmetry leaves distinct, and misses further points near the edges by about 1 meV.", "Each mass is that of one parabolic band with as many electrons and the same conductivity or Seebeck coefficient. Those are of the electrons alone, and count the undoped crystal's own among them.", "The values without an axis are for grains of all orientations side by side.", "While one sign of carrier conducts, the coefficient depends on how the relaxation time changes with energy, and not on its length. The second set of values has scattering in proportion to the density of states, which in doped crystals missed measurements by more, nearly always falling short, and sometimes had the wrong sign.", "Doping only moves the Fermi level in the static crystal's bands, which is crude at 10²¹ per cm³. Phonon drag and polarons are left out, and whether the crystal can be so doped or so heated isn't calculated."], "caution": "Some of these results are doubtful; see the notes after them.", "structure": {"cell": {"a": 6.957, "b": 13.291, "c": 6.528}, "sites": [["K", "8j", 0.1662, 0.3575, 0], ["Ge", "4a", 0, 0, 0.25], ["As", "8j", 0.1736, 0.1039, 0]], "relaxed_in": "r²SCAN+rVV10", "starting_structure": "a measured one from the Crystallography Open Database"}, "values": {"net_doping_per_cm3": [1e+18, 1e+19, 1e+20, 1e+21], "seebeck_coefficient_microvolt_per_K": {"300 K": [-593, -396, -210, -76], "600 K": [-699, -501, -307, -136], "900 K": [-618, -553, -358, -172]}, "seebeck_coefficient_with_scattering_by_density_of_states_microvolt_per_K": {"300 K": [-524, -328, -146, -25], "600 K": [-627, -429, -237, -89], "900 K": [-544, -500, -308, -147]}, "seebeck_coefficient_by_axis_microvolt_per_K": {"a": {"300 K": [-582, -385, -197, -60], "600 K": [-672, -473, -278, -99], "900 K": [-668, -513, -316, -122]}, "b": {"300 K": [-602, -405, -216, -64], "600 K": [-691, -493, -297, -118], "900 K": [-670, -536, -340, -150]}, "c": {"300 K": [-597, -401, -216, -92], "600 K": [-722, -524, -330, -162], "900 K": [-574, -580, -386, -199]}}, "conductivity_over_relaxation_time_1e18_per_ohm_m_s": {"300 K": [0.022, 0.22, 2.2, 18], "600 K": [0.019, 0.19, 1.9, 17], "900 K": [0.02, 0.17, 1.7, 15]}, "conductivity_over_relaxation_time_by_axis_1e18_per_ohm_m_s": {"a": {"300 K": [0.023, 0.23, 2.2, 15], "600 K": [0.017, 0.17, 1.7, 12], "900 K": [0.015, 0.13, 1.2, 9.8]}, "b": {"300 K": [0.017, 0.17, 1.7, 14], "600 K": [0.015, 0.14, 1.4, 12], "900 K": [0.014, 0.12, 1.2, 10]}, "c": {"300 K": [0.028, 0.28, 2.7, 26], "600 K": [0.026, 0.26, 2.6, 26], "900 K": [0.033, 0.26, 2.6, 26]}}, "undoped_seebeck_coefficient_microvolt_per_K": {"600 K": -70, "900 K": -94}, "undoped_seebeck_coefficient_with_scattering_by_density_of_states_microvolt_per_K": {"600 K": 68, "900 K": 0}, "undoped_seebeck_coefficient_by_axis_microvolt_per_K": {"a": {"600 K": -812, "900 K": -510}, "b": {"600 K": -421, "900 K": -398}, "c": {"600 K": 259, "900 K": 93}}, "undoped_conductivity_over_relaxation_time_1e18_per_ohm_m_s": {"600 K": 0.00016, "900 K": 0.011}, "undoped_conductivity_over_relaxation_time_by_axis_1e18_per_ohm_m_s": {"a": {"600 K": 8.7e-05, "900 K": 0.0055}, "b": {"600 K": 9.4e-05, "900 K": 0.0058}, "c": {"600 K": 0.0003, "900 K": 0.021}}, "undoped_carriers_of_each_sign_per_cm3": {"600 K": 4400000000000000.0, "900 K": 3.5e+17}, "fermi_level_above_the_conduction_band_bottom_eV": {"300 K": [-0.11, -0.05, 0.02, 0.14], "600 K": [-0.29, -0.17, -0.04, 0.12], "900 K": [-0.48, -0.31, -0.13, 0.08]}, "conductivity_mass_in_electron_masses": {"300 K": [1.3, 1.3, 1.3, 1.5], "600 K": [1.5, 1.5, 1.5, 1.7], "900 K": [1.7, 1.7, 1.7, 1.8]}, "seebeck_mass_in_electron_masses": {"300 K": [2.2, 2.2, 2.3, 2.6], "600 K": [2.5, 2.5, 2.5, 2.7], "900 K": [2.5, 2.5, 2.5, 2.5]}, "highest_power_factor_over_relaxation_time_1e10_W_per_m_K2_s": {"300 K": 12, "600 K": 31, "900 K": 46}, "doping_at_that_power_factor_per_cm3": {"300 K": 5e+20, "600 K": 9e+20, "900 K": 1e+21}, "seebeck_coefficient_at_that_power_factor_microvolt_per_K": {"300 K": -112, "600 K": -146, "900 K": -172}, "gap_of_these_bands_eV": 1.13}, "ground_state": {"method": "r²SCAN+rVV10", "program": "dft", "energy_above_hull_meV_per_atom": 0, "magnetic_order": "none"}, "notes_on_the_results": {"notes": ["The undoped crystal's own electrons and holes change the coefficient by 10 μV/K or more up to 10¹⁸ per cm³ at 900 K, and the second set's often at heavier doping and lower temperature too. Those values hang on the gap, and on giving electrons and holes the same relaxation time. r²SCAN usually makes a gap too narrow. HSE06 gives these bands a gap of 1.58 eV.", "The bands have a gap of 1.13 eV, against a gap of 1.13 eV without spin–orbit coupling.", "Within 0.3 eV of their bottom, the conduction bands have minima at a point near k = (0, 1, 0.3) (2 valleys). Here k is in the reciprocal axes of the conventional cell. Valleys with a barrier of under 15 meV between them count as one.", "The undoped values hang on the gap, and the coefficient above all on the assumption that electrons and holes have the same relaxation time. At 600 K the two sets disagree even in its sign, so the bands alone don't settle it. At 600 K they hold only for a perfect crystal, since a real one's defects can outnumber so few carriers. At 600 K the coefficient can be tens of μV/K off, since the sums count no state over 18 kT from the Fermi level. At 300 K the gap is too wide for the sums to give them.", "The highest power factor is sought among the dopings of 10¹⁷ to 10²¹ per cm³ that give the coefficient the carriers' own sign, and leave the Fermi level within 0.5 eV of the gap. At 900 K it is still rising at one of those limits.", "The remaining notes are on the crystal's structure and ground state.", "At its size, the gap in r²SCAN+rVV10 is typically 20 to 40% too narrow, by our tests, and can be under half the real one."]}, "run_times": {"this_property": ["r²SCAN single point, 2 runs (10 atoms): 6 s (32 k-points) and 16 s (128 k-points) on 4 vCPUs (AMD EPYC).", "r²SCAN single point with band energies, 3 runs (10 atoms, 32 k-points): from 12 s (bands at 17 k-points) to 22 s (bands at 61 k-points) on 4 vCPUs (AMD EPYC), summing to 46 s.", "r²SCAN+SOC single point with band energies, 3 runs (10 atoms, 32 k-points): from 15 s (bands at 30 k-points) to 42 s (bands at 182 k-points) on 16 vCPUs (AMD EPYC), summing to 95 s.", "BoltzTraP2, band interpolation and Boltzmann transport (10 atoms, 6 bands, 333 irreducible k-points): 5 s on 4 vCPUs (AMD EPYC).", "BoltzTraP2, band interpolation and search for valleys (10 atoms, 6 bands, 333 irreducible k-points): 4 s on 4 vCPUs (AMD EPYC).", "Together these used 30 vCPU-minutes."]}}